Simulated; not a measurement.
{"formula": "Ag2MgInF7", "space_group": "Imma", "property": "large polarons", "method": {"name": "r²SCAN, by Fröhlich's model and Feynman's solution of it, from the band masses, the Born charges and the vibrations at Γ", "program": "dft", "known_error": "In our tests on six simple semiconductors and halides, the electrons' coupling lay within 20% of the value that follows from measurements in five (listed by Devreese, arXiv:cond-mat/0004497) and was half of it in CuCl (whose measured phonon we took from memory), and holes, edges of d or f bands and compounds of Pb, Bi or Po weren't tested."}, "notes": ["The remaining notes are on the crystal's structure and ground state.", "r²SCAN puts Cu's and Ag's filled d levels too high, so such a compound's gap is typically 1 to 2 eV too narrow, and can close."], "structure": {"cell": {"a": 7.466, "b": 10.582, "c": 7.803}, "sites": [["Ag", "4a", 0, 0, 0], ["Ag", "4c", 0.25, 0.25, 0.25], ["Mg", "4d", 0.25, 0.25, 0.75], ["In", "4b", 0, 0, 0.5], ["F", "4e", 0, 0.25, 0.8153], ["F", "8h", 0, 0.1012, 0.269], ["F", "16j", 0.2073, 0.1191, 0.5709]], "relaxed_in": "r²SCAN", "starting_structure": "a calculated one from the Materials Cloud three-dimensional crystals database, as copied in the data set Massive Atomic Diversity"}, "values": {"electron_frohlich_coupling": null, "electron_polaron_binding_meV": null, "electron_polaron_mass_m_e": null, "hole_frohlich_coupling": null, "hole_polaron_binding_meV": null, "hole_polaron_mass_m_e": null, "mean_longitudinal_polar_phonon_meV": null}, "ground_state": {"method": "r²SCAN", "program": "dft", "energy_above_hull_meV_per_atom": 9, "magnetic_order": "none"}, "notes_on_the_results": {"notes": ["A vibration at Γ is too near zero to tell whether the crystal would distort. It lies at 14i cm⁻¹, and its kinetic energy is 88% Ag. The model can't be solved with that vibration. ε∞, which doesn't depend on the vibrations, is 2.48."]}, "run_times": {"this_property": ["r²SCAN DFPT Γ-point phonons, permittivity and Born charges with their ground state (22 atoms, 48 k-points, further k-points of its own for the field's response): 1.9 min on 16 vCPUs (AMD EPYC).", "r²SCAN single point with band energies, 2 runs (22 atoms, 3×3×3 k-mesh): 9 s (bands at 98 k-points) and 10 s (bands at 56 k-points) on 16 vCPUs (AMD EPYC).", "Together these used 36 vCPU-minutes."]}}